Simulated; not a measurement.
{"formula": "Ca5Ge3", "space_group": "I4/mcm", "property": "Bader charges", "method": {"name": "r²SCAN, with Bader's analysis of the density", "program": "our DFT code", "known_error": "In our tests on over 100 crystals, our DFT code's and VASP's mean charges of an element differed by 0.01 e in the median, and by about 0.3 e at most, in perchlorates, where our DFT code's match a calculation with all the electrons."}, "notes": ["Sites are numbered by element in the order of the structure's list, and are given only where an element's atoms differ by 0.05 e or more.", "A Bader charge is not an oxidation state: in a salt it's usually smaller, and in an alloy it also counts how the atoms share the space.", "Our own script averages the atoms' charges, and gives any maximum of the density on a bond between two like atoms of a non-metal or metalloid to those atoms.", "Electrons between the atoms, as in an electride, count as an atom's unless the density has a maximum there."], "structure": {"cell": {"a": 7.692, "c": 14.806}, "sites": [["Ca", "4c", 0, 0, 0], ["Ca", "16l", 0.1794, 0.6794, 0.139], ["Ge", "4a", 0, 0, 0.25], ["Ge", "8h", 0.3826, 0.8826, 0]], "relaxed_in": "r²SCAN", "starting_structure": "a measured one from the Crystallography Open Database"}, "values": {"mean_charges_e": {"Ca": 1.32, "Ge": -2.2}, "charges_of_unlike_sites_e": {"Ge1": -2.65, "Ge2": -1.97}, "mean_basin_volumes_Å3": {"Ca": 16.5, "Ge": 45.6}}, "ground_state": {"method": "r²SCAN", "program": "our DFT code", "energy_above_hull_meV_per_atom": 1, "magnetic_order": "none"}, "run_times": {"this_property": ["Our DFT code, r²SCAN single point with Bader charges (16 atoms, 200 k-points): 35 s on 4 vCPUs (AMD EPYC)."]}}